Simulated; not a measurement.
{"formula": "ScGa", "space_group": "Cmmm", "property": "magnetic ground state among collinear orders", "method": {"name": "r²SCAN", "program": "dft", "known_error": "On metals with no moment on V to Ni or in an f shell in our tests, it told rightly whether a magnet has a net moment or is an antiferromagnet in 4 of 7, gave moments to 7 of 18 that have no magnetic order, and made weak magnets' moments several times too large. Its competing phases and elements may have used any of our builds. Put on one zero, their energies agreed within 0.13 meV per atom in nine of ten, but about one magnetic run in fifty ended in another state."}, "notes": ["The moments are spins alone, and a site's is that within a sphere whose radius is about 0.4 of its atom's shortest bond."], "caution": "Some of these results are doubtful; see the notes after them.", "values": {"magnetic_order": "antiferromagnetic", "kind_of_order_is_decided_in_this_method": true, "net_moment_μB_per_formula_unit": 0.0, "site_moments_μB": {"Sc": [0.23, -0.23]}, "list_of_orders": [{"order": "the ground state's order (spins opposed in none of the Sc–Sc pairs at 3.17 Å and all at 3.50 Å)", "energy_meV_per_magnetic_atom": -8.9}, {"order": "spins opposed in all of the Sc–Sc pairs at 3.17 Å and none at 3.50 Å", "energy_meV_per_magnetic_atom": -0.1}, {"order": "parallel spins", "energy_meV_per_magnetic_atom": 0}, {"order": "spins opposed in half of the Sc–Sc pairs at 3.17 Å and all at 3.50 Å", "energy_meV_per_magnetic_atom": 0.7}]}, "structure": {"cell": {"a": 6.327, "b": 7.729, "c": 3.044}, "sites": [["Sc", "4i", 0, 0.2246, 0], ["Ga", "4h", 0.2892, 0, 0.5]], "relaxed_in": "r²SCAN", "starting_structure": "a calculated one from the Alexandria database"}, "ground_state": {"method": "r²SCAN", "program": "dft", "energy_above_hull_meV_per_atom": 36}, "notes_on_the_results": {"notes": ["By their coarse meshes of k-points, the list's energies can be several meV off.", "The crystal lies 36 meV per atom above another structure of this formula, a measured one (COD 2310243) in space group Cmcm.", "Spins are parallel out to 3.19 Å, and opposed in all of the Sc–Sc pairs at 3.47 Å and in all at 4.26 Å. The spins form alternating (010) layers, 3.9 Å apart. DFT often gives a metal weak moments that the real one lacks, so this one's may not be real.", "This is the lowest state found from 13 collinear starts. The list's distances and energies, per Sc, are from rougher runs with fewer k-points, on the structure relaxed from parallel spins. With the two compared states relaxed and with the full k-points, this state lies 8.6 meV per Sc below parallel spins. The list leaves out further states, from +2.8 up."]}}